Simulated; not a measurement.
{"formula": "Bi3O3S", "space_group": "R-3", "property": "Seebeck coefficient against doping and temperature", "of": {"carriers": "electrons"}, "method": {"name": "Boltzmann equation at a constant relaxation time, on r²SCAN's bands with spin–orbit coupling", "program": "The DFT code and BoltzTraP2 26.3.1", "known_error": "In our tests on six undoped semimetals at 300 K, it had the wrong sign in four, and missed the measured coefficients by 9 to 177 μV/K. In later tests with the DFT code on ScAs and WSi₂, whose bands overlap by over 1 eV, it had the right signs, and missed their small coefficients by up to 7 μV/K. Our only test on a doped crystal whose bands overlap by over 0.1 eV in r²SCAN was Cu₃SbSe₄, which is really a semiconductor, and there it missed measured coefficients by up to 340 μV/K."}, "notes": ["BoltzTraP2 interpolated the bands from 629 k-points that symmetry leaves distinct, and misses further points near the edges by about 1 meV.", "Each mass is that of one parabolic band with as many electrons and the same conductivity or Seebeck coefficient. Those are of the electrons alone, and count the undoped crystal's own among them.", "The values without an axis are for grains of all orientations side by side.", "While one sign of carrier conducts, the coefficient depends on how the relaxation time changes with energy, and not on its length. The second set of values has scattering in proportion to the density of states, which in doped crystals missed measurements by more, nearly always falling short, and sometimes had the wrong sign. Among undoped semimetals it had the measured sign in CoSi, NbP, NbAs, TaAs and ScAs, but on r²SCAN's bands not in Fe₂VAl.", "Doping only moves the Fermi level in the static crystal's bands, which is crude at 10²¹ per cm³. Phonon drag and polarons are left out, and whether the crystal can be so doped or so heated isn't calculated."], "caution": "Some of these results are doubtful; see the notes after them.", "values": {"net_doping_per_cm3": [1e+18, 1e+19, 1e+20, 1e+21], "seebeck_coefficient_microvolt_per_K": {"300 K": [5, 4, 2, -13], "600 K": [4, 4, 3, -7], "900 K": [6, 6, 6, 4]}, "seebeck_coefficient_with_scattering_by_density_of_states_microvolt_per_K": {"300 K": [-21, -21, -22, 2], "600 K": [-5, -5, -5, -3], "900 K": [5, 5, 5, 4]}, "seebeck_coefficient_by_axis_microvolt_per_K": {"a": {"300 K": [-12, -12, -14, -18], "600 K": [-19, -19, -20, -20], "900 K": [-19, -19, -19, -15]}, "c": {"300 K": [58, 57, 55, 12], "600 K": [72, 72, 72, 54], "900 K": [76, 77, 77, 77]}}, "conductivity_over_relaxation_time_1e18_per_ohm_m_s": {"300 K": [48, 48, 48, 53], "600 K": [53, 53, 52, 54], "900 K": [55, 55, 54, 54]}, "conductivity_over_relaxation_time_by_axis_1e18_per_ohm_m_s": {"a": {"300 K": [55, 55, 56, 68], "600 K": [59, 59, 59, 66], "900 K": [60, 60, 61, 65]}, "c": {"300 K": [35, 35, 33, 24], "600 K": [40, 40, 39, 29], "900 K": [43, 43, 42, 33]}}, "undoped_seebeck_coefficient_microvolt_per_K": {"300 K": 5, "600 K": 4, "900 K": 6}, "undoped_seebeck_coefficient_with_scattering_by_density_of_states_microvolt_per_K": {"300 K": -21, "600 K": -5, "900 K": 5}, "undoped_seebeck_coefficient_by_axis_microvolt_per_K": {"a": {"300 K": -12, "600 K": -19, "900 K": -19}, "c": {"300 K": 58, "600 K": 72, "900 K": 76}}, "undoped_conductivity_over_relaxation_time_1e18_per_ohm_m_s": {"300 K": 48, "600 K": 53, "900 K": 55}, "undoped_conductivity_over_relaxation_time_by_axis_1e18_per_ohm_m_s": {"a": {"300 K": 55, "600 K": 59, "900 K": 60}, "c": {"300 K": 35, "600 K": 40, "900 K": 43}}, "undoped_carriers_of_each_sign_per_cm3": {"300 K": 5.3e+20, "600 K": 7.1e+20, "900 K": 9.2e+20}, "fermi_level_above_the_conduction_band_bottom_eV": {"300 K": [0.11, 0.12, 0.12, 0.2], "600 K": [0.12, 0.12, 0.13, 0.19], "900 K": [0.12, 0.12, 0.13, 0.19]}, "conductivity_mass_in_electron_masses": {"300 K": [0.58, 0.58, 0.6, 0.81], "600 K": [0.75, 0.75, 0.77, 0.96], "900 K": [0.97, 0.97, 0.99, 1.2]}, "seebeck_mass_in_electron_masses": {"300 K": [1.4, 1.4, 1.4, 1.1], "600 K": [1.3, 1.3, 1.3, 1.1], "900 K": [1.1, 1.1, 1.1, 0.93]}, "highest_power_factor_over_relaxation_time_1e10_W_per_m_K2_s": {"300 K": 0.91, "600 K": 0.23}, "doping_at_that_power_factor_per_cm3": {"300 K": 1e+21, "600 K": 1e+21}, "seebeck_coefficient_at_that_power_factor_microvolt_per_K": {"300 K": -13, "600 K": -7}, "overlap_of_these_bands_eV": 0.53}, "structure": {"cell": {"a": 6.926, "c": 20.397}, "sites": [["Bi", "18f", -0.0012, 0.3596, 0.0745], ["O", "18f", 0.0236, 0.7447, 0.7014], ["S", "6c", 0, 0, 0.1683]], "relaxed_in": "r²SCAN", "starting_structure": "a calculated one from the Alexandria database"}, "ground_state": {"method": "r²SCAN", "program": "dft", "energy_above_hull_meV_per_atom": 124, "magnetic_order": "none"}, "notes_on_the_results": {"notes": ["The undoped crystal's own electrons and holes change the coefficient by 10 μV/K or more up to 10²¹ per cm³ at 300 K, up to 10²¹ at 600 K and up to 10²¹ at 900 K, and the second set's often at heavier doping and lower temperature too. Those values, of which some even have their sign reversed, hang on the overlap, and on giving electrons and holes the same relaxation time. r²SCAN can close a real gap. HSE06 gives these bands no gap.", "The bands have an overlap of 0.53 eV, against an overlap of 0.66 eV without spin–orbit coupling. A narrow gap or an overlap can change much with the method, and these results with it.", "Within 0.3 eV of their bottom, the conduction bands have minima at a point near k = (0.24, 0.33, 0.4) (6 valleys). Here k is in the reciprocal axes of the conventional cell. Valleys with a barrier of under 15 meV between them count as one.", "If the real crystal has a gap, even HSE06 may leave it too narrow or closed, since the structure was relaxed without one, which can move the bonds that set it.", "The undoped values hang on the overlap, and the coefficient above all on the assumption that electrons and holes have the same relaxation time. At 300 and 600 K the two sets disagree even in its sign, so the bands alone don't settle it.", "The highest power factor is sought among the dopings of 10¹⁷ to 10²¹ per cm³ that give the coefficient the carriers' own sign, and leave the Fermi level within 0.5 eV of the overlap. At 300 and 600 K it is still rising at one of those limits. At 900 K there is no such doping. At 300 and 600 K its coefficient is under 100 μV/K in size, so the carriers' own conduction of heat would leave a poor thermoelectric."]}, "run_times": {"this_property": ["r²SCAN+SOC single point with band energies, 6 runs (14 atoms, 200 k-points): from 34 s (bands at 35 k-points) to 1.8 min (bands at 136 k-points) on 16 vCPUs, summing to 7.9 min.", "BoltzTraP2, band interpolation and Boltzmann transport (14 atoms, 7 bands, 629 irreducible k-points): 25 s on 4 vCPUs (AMD EPYC).", "BoltzTraP2, band interpolation and search for valleys (14 atoms, 7 bands, 629 irreducible k-points): 19 s on 4 vCPUs (AMD EPYC).", "Together these used 2.2 vCPU-hours."]}}